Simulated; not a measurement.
{"formula": "K2Na4Co2O5", "space_group": "P4_2/mnm", "property": "altermagnetism and spin splitting", "method": {"name": "r²SCAN+U (U = 2.3 eV on Co)", "program": "dft", "known_error": "Its classing of a given order agreed with a second analysis for all 137 antiferromagnets in our tests, so it is as sure as the calculated order and structure."}, "notes": ["The remaining notes are on the crystal's structure and ground state.", "In our tests on oxides, the gap in r²SCAN with a U missed measured ones by 0.5 eV on average, and was about as often too wide as too narrow.", "r²SCAN+U can choose the wrong magnetic order, or give one to a crystal that really has none."], "caution": "The crystal's structure or ground state is in some doubt; see the notes after the results.", "structure": {"cell": {"a": 6.289, "c": 10.316}, "sites": [["K", "4f", 0.3042, 0.3042, 0], ["Na", "4d", 0, 0.5, 0.25], ["Na", "4e", 0, 0, 0.2207], ["Co", "4g", 0.2139, 0.7861, 0], ["O", "2a", 0, 0, 0], ["O", "8j", 0.2158, 0.2158, 0.3358]], "relaxed_in": "r²SCAN+U (U = 2.3 eV on Co)", "starting_structure": "a measured one from the Crystallography Open Database"}, "values": {"is_altermagnet": false, "largest_spin_moment_within_a_sphere_μB": 2.32, "best_other_order_less_best_altermagnet_meV_per_magnetic_atom": -67}, "ground_state": {"method": "r²SCAN+U", "program": "dft", "energy_above_hull_meV_per_atom": 0, "magnetic_order": "antiferromagnetic"}, "notes_on_the_results": {"notes": ["In the calculated order, spins are opposed in all of the Co–Co pairs at 3.80 Å and in all at 4.49 Å. The real crystal's pattern can be another.", "It isn't an altermagnet, since an inversion takes one spin's atoms to the other's, which makes the two spins' bands the same at every k-point. Of the orders that were searched, the best altermagnet lies 67 meV per Co higher. That compares the best order of each sort on the structure and k-points of the search's rougher runs, and so leaves out what each gains by relaxing.", "The remaining notes are on the crystal's structure and ground state.", "The lowest calculated mixture of competing phases rests on the fitted energy of Co, with which that metal's compounds are usually off by 0.1 eV for each of its atoms, and seldom by over 0.3. Alloys and other metal-rich compounds of Co are left out in r²SCAN+U, and one of them might lower the mixture."]}}